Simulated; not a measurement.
{"step": "Rh(acac)(cod)* → Rh(cod)* + acac*", "covered_by": "acac*, 2 in the cell, or 1.3 a nm²", "abbreviations": {"acac": "acetylacetonate, C5H7O2", "cod": "1,5-cyclooctadiene, C8H12"}, "face": "Rh(111)", "about": "Part of a network of reactions for the thermal atomic layer deposition of Rh on itself. The slab was cut from the crystal at rev-vdW-DF2's lattice (a = 3.811 Å), and is 6.6 Å thick, with its lowest 50% of atoms held. In rev-vdW-DF2's tests of this slab with Cl, CO and an adatom, a finer k-mesh than the energies' moved an energy of adsorption by up to 0.01 eV (0.6%), a wider cell (where the site was the same) by 0.04 eV (2.1%), and more held layers by 0.06 eV (3.0%), where the percentages are of those energies' mean size. The clean slab has no moment in rev-vdW-DF2, but r²SCAN+rVV10 has a magnetic state that is 3 meV an atom lower, which isn't used.", "method": "Plane-wave PAW DFT in our DFT code. rev-vdW-DF2 made the structures and vibrations, from starts that learned potentials proposed, and r²SCAN+rVV10, optB88-vdW and RPBE are single points on those structures. optB88-vdW is close kin to rev-vdW-DF2, so their agreement shows little. RPBE has no dispersion, so it binds large fragments too weakly, to the slab and to each other. A star marks what is adsorbed. Energies are electronic, with no zero-point energy unless they say so. PET-MAD ran with D3 dispersion. The slab is Rh100, with its lowest 50 atoms held, in a cell of 1.57 nm² by 25 Å, with a dipole correction. Its k-mesh is 2×2 shifted for structures and 3×3 for energies, which are extrapolated from a Gaussian smearing of 0.2 eV. Each energy had a search for lower electronic states. rev-vdW-DF2's also tested for a magnet, and the other methods have spin only where it found one. In a bond or a structure the slab's atoms are marked (s) and the layer's (l), and z is from the slab's highest atom under the layer alone. Atoms count as bonded within 1.22 times the sum of their covalent radii plus 0.1 Å, and hollows of different stacking aren't told apart. Wavenumbers are with the slab held still, so by the reduced mass the stretch of a bond to one of its atoms is too low, by up to about half where that atom is much the lighter. The layer is held still too, so the stretch of a heavy atom's bond to one of its light atoms can be several times too low. The layer's copies are spectators, and whatever the equation names is added to them. Every structure has that same count, which stay whole on the slab but are arranged anew, and its energy is taken against the layer alone, as its own search arranged it, which needn't be the lowest way. What is added can squeeze the spectators into the rest of a small cell, which can cost more than on a wide face at this coverage. Only a metal atom that is added, bare or in a complex, may bond to spectators, and not if one of its ligands is their like. Any other bond to one counts as another species, and so as another step. Whether such a layer would form, or last at a process's temperature, isn't tested here. Each reactant and product is at its lowest found, in a cell of its own with the whole layer. But Rh(acac)(cod)* was sought by landing the free molecule, so a lower form may lie behind a barrier. A path may pass through such a form, and the values still count from the given one.", "the_layer_alone_in_rev-vdW-DF2": {"copies_by_their_bonds": {"C to 1 Rh (×3); O to 1 Rh; O to 2 Rh": 2}}, "search": "The learned potential PET-MAD began 32 scans, tried tops in 160 further arrangements of the spectators, and refined the lowest. DFT tried 2 of its lowest paths, and a lower one may exist. Moves between sites, of the spectators too, are taken to be faster than the step.", "known_errors": ["Against 15 barriers of small molecules on Ru, Rh, Ir and NiAl, derived from measurements (three are those of functionals that match molecular beams, one of them RPBE), the mean absolute error was 0.41 eV (46% of the mean size) in rev-vdW-DF2, 0.50 (55%) in r²SCAN+rVV10, 0.35 (39%) in optB88-vdW and 0.16 (18%) in RPBE. On average rev-vdW-DF2 put the 7 from the gas 0.56 eV (77%) too low, the 5 splittings on the surface 0.29 eV (31%) too low and the 3 recombinations 0.28 eV (22%) too high. In rev-vdW-DF2, 29 differences between them of over 0.2 eV (0.87 on average) were 58% off, and 86% had the right sign. So rev-vdW-DF2 missed our pass mark (0.2 eV and 25%, with differences under 50% off and 85% right in sign). RPBE met it. Trends between faces are barely tested. No measured case had a halogen, a precursor or a large ligand, or was on Mo or a silicide.", "In all 26 whole reactions that were checked against tabulated enthalpies (of metal halides, carbonyls and RuO₄), all four methods put the way from the gaseous precursor to the film too far uphill, by a mean 1.6 to 1.9 eV a molecule (47% to 57% of the mean size). Their spread doesn't show this error, and how it's shared among the steps is unknown.", "That check is of clean faces. Among spectators only two values were checked, water's binding among O on Ru and CO's barrier to burning among O on Rh (with 0.44 of a layer, against the measured 0.5), and the mean absolute error was 0.18 eV (20% of the mean size) in rev-vdW-DF2, 0.33 (37%) in r²SCAN+rVV10, 0.18 (21%) in optB88-vdW and 0.27 (30%) in RPBE. These are too few for a pass.", "A lower arrangement may exist. A fragment that is no step's reactant has seldom had such a start.", "Of 161 random states and tops on covered faces, a search twice as long from another seed found one lower by over 0.1 eV for 29 (18%), by 1.12 eV at most, and only a higher one for 25. It found one for 1 of the 2 that had none.", "In 14 random cases with no spin in the narrower cells, VASP's r²SCAN+rVV10 gave the saddles' heights over their two ends within 0.008 eV of this program's on average (1.0% of their mean size), and 0.04 eV at worst."], "outcome": "The top is a saddle that was converged on DFT's forces, with a negative curvature along its mode. DFT relaxations from its two sides gave the structures before and after it. Those could stop at 0.05 eV/Å, so either may be a shelf and no true minimum.", "top_above_the_reactants_eV": {"covered": {"rev-vdW-DF2": 0.39, "r²SCAN+rVV10": 0.55, "optB88-vdW": 0.4, "RPBE": 0.12, "range": "0.43 eV, 118% of their mean size (0.16 eV without RPBE)"}, "clean": {"rev-vdW-DF2": 0.35, "r²SCAN+rVV10": 0.48, "optB88-vdW": 0.36, "RPBE": 0.08}}, "top_above_the_free_molecule_eV": {"covered": {"rev-vdW-DF2": -1.98, "r²SCAN+rVV10": -2.5, "optB88-vdW": -2.14, "RPBE": 1.49, "range": "3.99 eV, 197% of their mean size (0.52 eV without RPBE)", "signs": "differ, but only by RPBE's"}, "clean": {"rev-vdW-DF2": -2.33, "r²SCAN+rVV10": -2.9, "optB88-vdW": -2.38, "RPBE": 0.59}}, "rise_of_the_top_from_the_clean_face_eV": {"rev-vdW-DF2": 0.35, "r²SCAN+rVV10": 0.4, "optB88-vdW": 0.24, "RPBE": 0.9, "range": "0.66 eV, 140% of their mean size (0.16 eV without RPBE)", "signs": "agree"}, "entrance": "PET-MAD pressed the molecule through the layer onto the slab and lifted it off in several ways, and DFT relaxed only the highest point of the lowest one or two, with the height of its centre held and springs that keep its bonds from stretching far, which can raise it. A point whose layer then moved by over 0.8 Å is passed over, so the easiest way in may be lower. It lay 5.7 Å from the slab, and at -0.20 eV against the free molecule in rev-vdW-DF2. So no clear barrier over the gas was seen, but the potential may hide one further in.", "rates": {"about": "By transition-state theory, at kT/h over the highest in free energy of the top and the two sides, with no tunnelling, diffusion or count of equivalent paths. Where two fragments meet, a constant is per site, and is to be multiplied by both coverages. The adsorbate's atoms vibrate harmonically on a rigid slab, with imaginary modes and those under 50 cm⁻¹ raised to that, which understates the entropy of what is loosely bound. They leave out the layer's own vibrations and the entropy of its arrangements. The products apart have no energy here, so no rise to them is counted.", "°C": [200, 300, 400], "forward": {"rev-vdW-DF2_zero_point_change_to_the_top_eV": -0.04, "rev-vdW-DF2_prefactor_over_the_top_at_300_°C_per_s": "2.5e+13", "log10_rate_constant_per_s": {"rev-vdW-DF2": [9.6, 10.3, 10.8], "r²SCAN+rVV10": [7.9, 8.9, 9.6], "optB88-vdW": [9.4, 10.2, 10.7], "RPBE": [12.4, 12.7, 12.8], "range": [4.5, 3.8, 3.2], "range_without_RPBE": [1.7, 1.4, 1.2]}}, "from_the_gas": {"about": "Of an ideal gas that is trapped at every collision, and then either leaves or takes this step, on 15 sites a nm². It assumes a free way to where the path begins, which may be a ready hole in the layer, so the real chance may be orders of magnitude lower.", "collisions_per_site_and_s_at_10_Pa": [4600.0, 4200.0, 3800.0], "log10_chance_per_collision_if_the_way_in_is_free": {"rev-vdW-DF2": [0.0, 0.0, 0.0], "r²SCAN+rVV10": [0.0, 0.0, 0.0], "optB88-vdW": [0.0, 0.0, 0.0], "RPBE": [-22.7, -19.9, -17.9], "range": [22.7, 19.9, 17.9], "range_without_RPBE": [0.0, 0.0, 0.0]}}}, "in_rev-vdW-DF2": {"apart": {"Rh(acac)(cod)*": "Rh to 2 Rh; C to 1 Rh (×3); O to 1 Rh (×2)"}, "along_the_path": {"before": {"eV_against_the_top_on_the_structures_mesh": -0.05, "parting_Rh1–O15_Å": 2.37, "bonded": "Rh to 3 Rh; C to 1 Rh (×3); O to 1 Rh (×2)"}, "top": {"eV_against_the_top_on_the_structures_mesh": 0.0, "parting_Rh1–O15_Å": 2.65, "bonded": "Rh to 3 Rh; C to 1 Rh (×3); O to 1 Rh (×2)"}, "after": {"eV_against_the_top_on_the_structures_mesh": -0.3, "parting_Rh1–O15_Å": 3.44, "bonded": "Rh to 3 Rh; C to 1 Rh (×3); O to 1 Rh; O to 2 Rh"}}, "at_the_top": {"bonds_to_the_slab_Å": {"Rh1–Rh(s)": [2.57, 2.66, 3.01], "C6–Rh(s)": [2.22], "O7–Rh(s)": [2.06], "C8–Rh(s)": [2.19], "C10–Rh(s)": [2.16], "O15–Rh(s)": [2.11]}, "own_bonds_Å": {"C2–C6": 1.51, "C6–O7": 1.33, "C6–C8": 1.45, "C8–C10": 1.48, "C10–C11": 1.51, "C10–O15": 1.37, "Rh1–C16": 2.18, "Rh1–C18": 2.15, "C16–C18": 1.41, "C18–C20": 1.51, "C20–C23": 1.54, "Rh1–C26": 2.14, "C23–C26": 1.52, "Rh1–C28": 2.13, "C26–C28": 1.42, "C28–C30": 1.51, "C16–C33": 1.52, "C30–C33": 1.54}, "bader_charge_e": -0.43, "bader_charges_e": {"Rh1": 0.37, "C2": 0.02, "C6": 0.6, "O7": -1.02, "C8": -0.11, "C10": 0.49, "C11": 0.02, "O15": -0.98, "C16": -0.09, "C18": -0.07, "C20": 0.05, "C23": 0.05, "C26": -0.09, "C28": -0.1, "C30": 0.05, "C33": 0.05}, "work_function_eV": {"the_layer_alone": 4.63, "with_it": 4.02}, "wavenumbers_cm-1": "44i 48 59 70 77 91 104 115 143 152 172 183 190 194 207 217 232 265 276 293 313 322 341 367 368 417 425 456 464 484 501 538 566 610 660 675 755 774 788 810 821 839 841 856 876 919 925 935 962 963 976 979 990 990 994 1053 1068 1086 1132 1151 1155 1163 1196 1205 1208 1220 1269 1278 1284 1312 1318 1336 1338 1343 1356 1383 1397 1406 1410 1412 1413 1415 1434 1448 1456 1464 2878 2882 2883 2895 2915 2920 2935 2944 2946 2952 2976 2987 2988 2997 3016 3024 3045 3053 3065", "to_the_nearest_spectators_Å": ["H4–H(l) 2.03", "H29–O(l) 2.12"], "structure_Å": "Rh1 0.00 0.00 2.01; C2 -2.48 4.86 2.73; H3 -2.09 4.73 3.75; H4 -1.84 5.62 2.24; H5 -3.51 5.23 2.76; C6 -2.34 3.55 1.99; O7 -1.08 3.15 1.83; C8 -3.51 2.69 1.94; H9 -4.40 3.15 2.37; C10 -3.67 1.22 1.88; C11 -4.64 0.64 2.88; H12 -4.17 0.66 3.89; H13 -4.89 -0.40 2.63; H14 -5.57 1.23 2.92; O15 -2.59 0.41 1.63; C16 -0.04 1.15 3.86; H17 -0.80 1.91 3.68; C18 1.19 1.34 3.20; H19 1.30 2.26 2.62; C20 2.48 0.63 3.55; H21 2.99 1.14 4.39; H22 3.15 0.74 2.67; C23 2.30 -0.87 3.83; H24 3.25 -1.38 3.60; H25 2.10 -1.05 4.90; C26 1.20 -1.47 2.99; H27 1.54 -2.19 2.22; C28 -0.16 -1.61 3.39; H29 -0.74 -2.39 2.88; C30 -0.74 -1.13 4.70; H31 -1.84 -1.10 4.58; H32 -0.53 -1.86 5.51; C33 -0.24 0.28 5.09; H34 0.69 0.22 5.66; H35 -0.98 0.76 5.75; Rh(s) -0.46 -1.20 -0.21; Rh(s) -1.75 1.11 -0.17; Rh(s) 0.92 1.17 -0.20; Rh(s) -3.19 3.53 -0.06; Rh(s) -0.49 3.47 -0.12; Rh(s) -4.51 1.19 -0.11; H(l) -0.95 7.26 3.04; O(l) -1.50 -4.08 1.87"}}, "notes": ["On the clean face, the Rh–O distance is already 2.63 Å in the minimum before the saddle, which is past what counts as a bond.", "In RPBE the reactant lies above the free molecule at this structure, so barriers and rates from that state mean little there."], "run_times": ["a search for a fragment's layers with the learned potential PET-MAD (226 atoms): 5,466 s on 16 vCPUs (AMD EPYC).", "anneals by molecular dynamics, and relaxations with a learned potential, and not DFT (128 atoms): 128 s on one shared H100.", "relaxations with a learned potential, and not DFT (128 atoms): 2 s on one shared H100.", "rev-vdW-DF2 relaxation of a slab in our DFT code, 4 runs (128 atoms): 183 to 239 s each on 16 vCPUs (AMD EPYC).", "rev-vdW-DF2 single point on a slab in our DFT code, with a search for lower electronic states, 4 runs (128 to 163 atoms): 55 to 2,932 s each on 16 vCPUs (AMD EPYC, Intel Xeon).", "a search for a fragment's poses with the learned potential PET-MAD (135 atoms): 2,110 s on 16 vCPUs (AMD EPYC).", "a search for a step's saddles with the learned potential PET-MAD, 2 runs (135 to 163 atoms): 2,506 to 4,570 s each on 16 vCPUs (AMD EPYC, Intel Xeon).", "a search for a fragment's poses among spectators with the learned potential PET-MAD (163 atoms): 1,955 s on 16 vCPUs (AMD EPYC).", "rev-vdW-DF2 search for a saddle and its ends in our DFT code, with the learned potential PET-MAD choosing the steps (163 atoms): 1,301 s on 16 vCPUs (AMD EPYC).", "r²SCAN+rVV10 single point on a slab in our DFT code, with a search for lower electronic states, 2 runs (128 to 163 atoms): 434 to 878 s each on 16 vCPUs (AMD EPYC, Intel Xeon).", "optB88-vdW single point on a slab in our DFT code, with a search for lower electronic states, 2 runs (128 to 163 atoms): 114 to 207 s each on 16 vCPUs (AMD EPYC, Intel Xeon).", "RPBE single point on a slab in our DFT code, with a search for lower electronic states, 2 runs (128 to 163 atoms): 96 to 175 s each on 16 vCPUs (AMD EPYC, Intel Xeon).", "rev-vdW-DF2 force constants of an adsorbate by finite differences in our DFT code, 6 runs (163 atoms): 1,190 to 3,946 s each on 16 vCPUs (AMD EPYC, Intel Xeon)."]}